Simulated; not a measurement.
{"formula": "FeI3Br4", "space_group": "Imm2", "property": "relaxed structure and formation energy", "method": {"name": "r²SCAN+U+rVV10 (U = 2.5 eV on Fe)", "program": "dft", "known_error": "On oxides and halides with a U in our tests, it missed measured formation enthalpies by 0.03 eV per atom and volumes by 2% on average. Its competing phases and elements may have used any of our builds. Put on one zero, their energies agreed within 0.13 meV per atom in nine of ten, but about one magnetic run in fifty ended in another state."}, "notes": ["A learned potential took the relaxation's first steps, and DFT finished it. No distortion of lower symmetry was looked for, except any that an order of spins or orbitals brings, so the crystal may be unstable against one.", "The values with spin–orbit coupling rest on a further run, with no atom moved and the spins started along c. All the others leave it out.", "The hull is built from a list of measured and predicted phases of these elements, in the same method. Most of those were relaxed by a learned potential and then loosely by DFT, which in a few left the potential's cell as it was.", "The energies of the metals with a U, and of O₂, F₂ and Cl₂, each have a shift that is fitted to measured formation enthalpies.", "A label such as I1 counts that element's sites, in the structure's order.", "The formation energy is relative to Fe's fitted energy, solid I₂ and solid Br₂.", "Our list of phases has no other structure of this formula, so none was compared.", "Its gap is called direct or indirect in the zone of the magnetic cell, which is twice as large as the crystal's primitive cell and folds its bands.", "In our tests on five chlorides and bromides, the gap in r²SCAN with a U was up to 1.5 eV too narrow.", "With spin–orbit coupling a gap in r²SCAN+U+rVV10 is usually too narrow, so it needn't be nearer the real one than the gap without.", "r²SCAN+U+rVV10 can choose the wrong magnetic order, or give one to a crystal that really has none."], "values": {"formation_energy_eV_per_atom": -0.223, "energy_above_hull_meV_per_atom": 132, "band_gap_eV": 1.1, "gap_is_direct": true, "least_direct_gap_eV": 1.1, "density_g_per_cm3": 3.93, "volume_Å3_per_atom": 39.91, "magnetic_order": "antiferromagnetic", "kind_of_order_is_decided_in_this_method": true, "net_moment_μB_per_formula_unit": 0.0, "formation_energy_with_spin_orbit_eV_per_atom": -0.226, "band_gap_with_spin_orbit_eV": 0.99, "dimensions_of_bonding": 1, "is_polar": true, "nearest_neighbours_Å": {"Fe–Br": 2.31, "I–I": 2.76}, "neighbours": {"Fe": "4 Br (2 at 2.31 and 2 at 2.40 Å) [FeBr₄ tetrahedron]", "I1": "2 I at 2.76 Å (95° apart)", "I2": "1 I at 2.76 Å and 1 Br at 2.95 Å (I–I–Br 160°)", "Br1": "1 Fe at 2.31 Å", "Br2": "1 Fe at 2.40 Å and 1 I at 2.95 Å (Fe–Br–I 151°)"}, "lowest_mixture_of_other_formulas": [{"formula": "FeBr3", "space_group": "R-3", "share_of_atoms": 0.5, "formation_energy_eV_per_atom": -0.658, "structure_is_from": "the Materials Project"}, {"formula": "I3Br", "space_group": "Pmmn", "share_of_atoms": 0.5, "formation_energy_eV_per_atom": -0.052, "structure_is_by_analogy": true}], "energy_above_that_mixture_meV_per_atom": 132}, "structure": {"cell": {"a": 9.115, "b": 10.868, "c": 6.445}, "sites": [["Fe", "2a", 0, 0, 0], ["I", "2b", 0, 0.5, 0.1053], ["I", "4d", 0, 0.3126, 0.3946], ["Br", "4c", 0.2059, 0, 0.2099], ["Br", "4d", 0, 0.1854, 0.7984]], "relaxed_in": "r²SCAN+U+rVV10 (U = 2.5 eV on Fe)", "before_relaxation": {"source": "a calculated one from the Alexandria database", "space_group": "Imm2", "cell": {"a": 10.678, "b": 11.553, "c": 6.43}, "sites": [["Fe", "2a", 0, 0, 0], ["I", "2b", 0, 0.5, 0.1466], ["I", "4d", 0, 0.3196, 0.4423], ["Br", "4c", 0.1799, 0, 0.1981], ["Br", "4d", 0, 0.1799, 0.8116]]}}, "notes_on_the_results": {"notes": ["The strongest bonds, judged by their lengths, form chains, and the shortest contact between those is I–Br at 3.70 Å.", "Occupations of the d shells' natural orbitals, out of 1 for each spin, with U = 2.5 eV on Fe: Fe, majority 1.00 × 4, 0.99 and minority 0.30, 0.26 × 2, 0.14, 0.12."]}, "run_times": {"relaxation_and_ground_state": ["The learned potential PET-OMat, first guess at the structure, which DFT may not use (8 atoms): 13 s on 4 vCPUs (Intel Xeon).", "r²SCAN+U+rVV10 single point, 8 runs (spin-polarised): from 18 s (8 atoms, 3×3×3 k-mesh, light settings) to 29 s (8 atoms, 48 k-points, light settings) on 4 vCPUs (Intel Xeon), summing to 3.1 min.", "r²SCAN+U+rVV10 single point, 6 runs (spin-polarised, light settings): from 11 s (8 atoms, 108 k-points) to 34 s (16 atoms, 54 k-points) on 16 vCPUs (Intel Xeon), summing to 1.7 min.", "r²SCAN+U+rVV10 relaxation, 4 runs (spin-polarised): from 14 s (8 atoms, 32 k-points, 2 steps) to 35 s (8 atoms, 24 k-points, 11 steps) on 16 vCPUs (Intel Xeon), summing to 1.7 min.", "r²SCAN+U+rVV10 single point (8 atoms, 3×3×3 k-mesh, light settings): 36 s on 4 vCPUs (Intel Xeon).", "r²SCAN+U+rVV10 single point (16 atoms, 60 k-points, spin-polarised): 4.4 min on 16 vCPUs (Intel Xeon).", "r²SCAN+U+rVV10 relaxation (16 atoms, 60 k-points, spin-polarised, 2 steps): 6.6 min on 16 vCPUs (Intel Xeon).", "r²SCAN+U+rVV10 single point with band energies, 3 runs (16 atoms, spin-polarised): from 9 s (12 k-points, bands at 12 k-points) to 74 s (72 k-points, bands at 55 k-points) on 16 vCPUs (Intel Xeon), summing to 2.5 min.", "r²SCAN+U+rVV10+SOC single point with band energies, 2 runs (16 atoms, 12 k-points): 49 s (with a search for the band edges over many further k-points) and 69 s (bands at 12 k-points) on 16 vCPUs (Intel Xeon).", "Together these used 5.3 vCPU-hours."]}}